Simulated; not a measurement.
{"formula": "NbN", "space_group": "P-62m", "property": "electric field gradients and quadrupole couplings", "method": {"name": "r²SCAN", "program": "dft", "known_error": "In our tests on 74 crystals, 83 quadrupole couplings of various elements lay typically 10% from the measured ones, and within 25% four times in five, though small ones can be far off."}, "notes": ["The gradients are for atoms at rest. Vzz is the tensor's principal value of largest size. A coupling is the size of eQVzz/h, for the isotope's tabulated quadrupole moment Q (Stone, IAEA, INDC(NDS)-0833, 2021). A site's number counts its element's sites in the structure's order."], "caution": "Some of these results are doubtful; see the notes after them.", "values": {"sites": {"Nb1": {"Vzz_1e21_V_per_m2": 7.01, "asymmetry": 0.0, "Vzz_axis": "along c", "isotope": "93Nb", "quadrupole_coupling_size_MHz": 54.3, "highest_NQR_line_MHz": 9.05}, "Nb2": {"Vzz_1e21_V_per_m2": -7.71, "asymmetry": 0.0, "Vzz_axis": "along c", "isotope": "93Nb", "quadrupole_coupling_size_MHz": 59.6, "highest_NQR_line_MHz": 9.94}, "N": {"Vzz_1e21_V_per_m2": -1.11, "asymmetry": 0.39, "isotope": "14N", "quadrupole_coupling_size_MHz": 0.547, "highest_NQR_line_MHz": 0.463}}}, "structure": {"cell": {"a": 5.225, "c": 2.909}, "sites": [["Nb", "1a", 0, 0, 0], ["Nb", "2d", "1/3", "2/3", 0.5], ["N", "3f", 0.3907, 0, 0]], "relaxed_in": "r²SCAN", "starting_structure": "a calculated one from the Alexandria database"}, "ground_state": {"method": "r²SCAN", "program": "dft", "energy_above_hull_meV_per_atom": 0, "magnetic_order": "none"}, "notes_on_the_results": {"notes": ["By Löwdin's projections, Nb1's d orbitals hold 3.96 electrons, and dxy + dx²−y² − (dxz + dyz)/2 − dz² is −0.34, with z along the axis of Vzz; Nb2's d orbitals hold 3.82 electrons, and dxy + dx²−y² − (dxz + dyz)/2 − dz² is +0.09, with z along the axis of Vzz. These counts move charge from anions to cations, so they compare only between sites with like neighbours, and to about 0.03 electron. A positive imbalance makes Vzz more positive, but uneven p orbitals, which aren't counted, often outweigh it.", "At N, a coarser mesh of k-points may change the gradient by up to a quarter, or by 0.04 × 10²¹ V/m² where it is small."]}, "run_times": {"this_property": ["r²SCAN single point with electric field gradients, 2 runs (6 atoms): 14 s (3,168 k-points) and 30 s (7,168 k-points) on 4 vCPUs (AMD EPYC).", "r²SCAN single point (6 atoms, 1,700 k-points): 13 s on 4 vCPUs (AMD EPYC).", "Together these used 3.8 vCPU-minutes."]}}